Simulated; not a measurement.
{"formula": "SrY2Si6", "space_group": "P6/mmm", "property": "relaxed structure and formation energy", "method": {"name": "r²SCAN", "program": "dft", "known_error": "On alloys and other crystals with few anions or none in our tests, it missed measured formation enthalpies by 0.05 eV per atom and volumes by 1.5% on average. Its competing phases and elements may have used any of our builds. Put on one zero, their energies agreed within 0.13 meV per atom in nine of ten, but about one magnetic run in fifty ended in another state."}, "notes": ["A learned potential took the relaxation's first steps, and DFT finished it. No distortion of lower symmetry was looked for, except any that an order of spins or orbitals brings, so the crystal may be unstable against one.", "The hull is built from a list of measured and predicted phases of these elements, in the same method. Most of those were relaxed by a learned potential and then loosely by DFT, which in a few left the potential's cell as it was.", "In our tests the cohesive energies of 22 transition metals missed by 0.4 eV per atom on average, and a compound carries its elements' errors in proportion.", "The states at the Fermi level are averaged over about 0.1 eV.", "Our list of phases has no other structure of this formula, so none was compared."], "structure": {"cell": {"a": 7.109, "c": 4.142}, "sites": [["Sr", "1a", 0, 0, 0], ["Y", "2c", "1/3", "2/3", 0], ["Si", "6k", 0.3376, 0, 0.5]], "relaxed_in": "r²SCAN", "before_relaxation": {"source": "a guess, made by putting other elements into a known structure and scaling its cell", "space_group": "P6/mmm", "cell": {"a": 7.029, "c": 4.242}, "sites": [["Sr", "1a", 0, 0, 0], ["Y", "2c", "1/3", "2/3", 0], ["Si", "6k", 0.3331, 0, 0.5]]}}, "values": {"formation_energy_eV_per_atom": -0.462, "energy_above_hull_meV_per_atom": 109, "cohesive_energy_eV_per_atom": 4.69, "band_gap_eV": 0.0, "states_at_fermi_level_per_eV_per_atom": 0.51, "unenhanced_sommerfeld_coefficient_mJ_per_K2_per_mol_of_atoms": 1.19, "density_g_per_cm3": 3.98, "volume_Å3_per_atom": 20.14, "magnetic_order": "none", "dimensions_of_bonding": 3, "is_polar": false, "nearest_neighbours_Å": {"Si–Si": 2.31, "Y–Si": 3.14, "Sr–Si": 3.17}, "neighbours": {"Sr": "12 Si at 3.17 Å", "Y": "12 Si at 3.14 Å", "Si": "3 Si (1 at 2.31 and 2 at 2.40 Å), 4 Y at 3.14 Å and 2 Sr at 3.17 Å"}, "lowest_mixture_of_other_formulas": [{"formula": "Y3Si5", "space_group": "P-62c", "share_of_atoms": 0.593, "formation_energy_eV_per_atom": -0.725, "structure_is_from": "our own calculations"}, {"formula": "SrSi2", "space_group": "P4_132", "share_of_atoms": 0.333, "formation_energy_eV_per_atom": -0.424, "structure_is_from": "the Materials Project"}, {"formula": "Si", "share_of_atoms": 0.074}], "energy_above_that_mixture_meV_per_atom": 109}, "notes_on_the_results": {"notes": ["The formation energy is relative to fcc Sr (ferromagnetic in r²SCAN, unlike the real metal; the moments lower that metal by about 8 meV per Sr atom), hcp Y (ferromagnetic in r²SCAN, unlike the real metal; the moments lower that metal by about 40 meV per Y atom) and diamond Si.", "No moments survive from a start with parallel spins."]}, "run_times": {"relaxation_and_ground_state": ["The learned potential PET-MAD, first guess at the structure, which DFT may not use (9 atoms): 9 s on 4 vCPUs (AMD EPYC).", "r²SCAN single point, 4 runs (9 atoms): from 5 s (225 k-points, light settings) to 10 s (96 k-points, spin-polarised) on 4 vCPUs (AMD EPYC), summing to 31 s.", "r²SCAN relaxation (9 atoms, 243 k-points, 5 steps): 15 s on 4 vCPUs (AMD EPYC).", "r²SCAN relaxation (9 atoms, 588 k-points, 5 steps): 9 s on 16 vCPUs (AMD EPYC).", "r²SCAN single point with band energies (9 atoms, 360 k-points, bands at 134 k-points): 7 s on 16 vCPUs (AMD EPYC).", "Together these used 7.9 vCPU-minutes."]}}